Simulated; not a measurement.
{"formula": "NbMn4Rh", "space_group": "F-43m", "property": "Bader charges", "method": {"name": "r²SCAN, with Bader's analysis of the density", "program": "our DFT code", "known_error": "In our tests on over 100 crystals, our DFT code's and VASP's mean charges of an element differed by 0.01 e in the median, and by about 0.3 e at most, in perchlorates, where our DFT code's match a calculation with all the electrons."}, "notes": ["A Bader charge is not an oxidation state: in a salt it's usually smaller, and in an alloy it also counts how the atoms share the space.", "Our own script averages the atoms' charges, and gives any maximum of the density on a bond between two like atoms of a non-metal or metalloid to those atoms.", "Electrons between the atoms, as in an electride, count as an atom's unless the density has a maximum there.", "The remaining notes are on the crystal's structure and ground state.", "r²SCAN can give a metal moments that are too large, or that the real one lacks, and can choose the wrong order.", "r²SCAN's large moments on Mn made several metals' volumes over 5% too large in our tests."], "caution": "The crystal's structure or ground state is in some doubt; see the notes after the results.", "structure": {"cell": {"a": 6.956}, "sites": [["Nb", "4a", 0, 0, 0], ["Mn", "16e", 0.6236, 0.6236, 0.6236], ["Rh", "4c", 0.25, 0.25, 0.25]], "relaxed_in": "r²SCAN", "starting_structure": "a calculated one from the Alexandria database"}, "values": {"mean_charges_e": {"Nb": 0.99, "Mn": 0.0, "Rh": -0.97}, "mean_basin_volumes_Å3": {"Nb": 15.1, "Mn": 12.4, "Rh": 19.2}}, "ground_state": {"method": "r²SCAN", "program": "our DFT code", "energy_above_hull_meV_per_atom": 194, "magnetic_order": "antiferromagnetic"}, "notes_on_the_results": {"notes": ["The remaining notes are on the crystal's structure and ground state.", "In its magnetic order, a distortion strains the crystal by up to 1.6% and shifts atoms by up to 0.05 Å, which is averaged out in the structure that is given."]}, "run_times": {"this_property": ["Our DFT code, r²SCAN single point with Bader charges (12 atoms, 490 k-points, spin-polarised): 32 s on 16 vCPUs (AMD EPYC)."]}}